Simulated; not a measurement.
{"formula": "C11H16N2O4S", "space_group": "P2_1", "property": "spin–orbit splittings at the band edges", "method": {"name": "r²SCAN with spin–orbit coupling", "program": "dft", "known_error": "In our tests on 11 semiconductors with no atom heavier than tellurium, r²SCAN's split-off energies were typically 5% under the measured ones (in Carrier and Wei, arXiv:cond-mat/0403409), while its gaps are usually too narrow, and its spin splittings have had only one test against measurement (Sakano et al., arXiv:1205.3005)."}, "notes": ["The bands, and so the gap, were made self-consistent with spin–orbit coupling, with no atom moved.", "The remaining notes are on the crystal's structure and ground state.", "In a crystal of molecules, the gap in r²SCAN+rVV10 was typically 35 to 45% narrower than by G₀W₀ in our tests."], "caution": "The crystal's structure or ground state is in some doubt; see the notes after the results.", "structure": {"cell": {"a": 9.273, "b": 7.127, "c": 9.828, "beta": 103.47}, "sites": [["C", "2a", 0.0456, -0.0191, 0.3738], ["C", "2a", 0.0893, 0.1422, 0.29], ["C", "2a", 0.1042, 0.859, 0.8278], ["C", "2a", 0.1326, 0.8151, 0.9784], ["C", "2a", 0.2139, 1, 0.8545], ["C", "2a", 0.2551, 0.9604, 0.0051], ["C", "2a", 0.2468, 0.2016, 0.3653], ["C", "2a", 0.288, 0.4193, 0.8842], ["C", "2a", 0.3017, 0.3682, 0.2952], ["C", "2a", 0.3646, 0.2571, 0.8324], ["C", "2a", 0.4044, 0.7542, 0.6606], ["H", "2a", 0.0122, 0.862, 0.6191], ["H", "2a", 0.0447, 0.7011, 0.3946], ["H", "2a", 0.086, 0.0994, 0.1826], ["H", "2a", 0.094, 0.78, 0.2412], ["H", "2a", 0.2176, 0.3719, 0.9523], ["H", "2a", 0.2317, 0.4912, 0.2959], ["H", "2a", 0.2473, 0.236, 0.474], ["H", "2a", 0.2203, 0.497, 0.7966], ["H", "2a", 0.3009, 0.336, 0.1864], ["H", "2a", 0.32, 0.0815, 0.3663], ["H", "2a", 0.2892, 0.7868, 0.6113], ["H", "2a", 0.3717, 0.5146, 0.9434], ["H", "2a", 0.4449, 0.189, 0.9166], ["H", "2a", 0.4193, 0.296, 0.7499], ["H", "2a", 0.4333, 0.6202, 0.6203], ["H", "2a", 0.4185, 0.7452, 0.7736], ["O", "2a", 0.0034, 0.5162, 0.5214], ["O", "2a", 0.0769, 0.7101, 0.0506], ["O", "2a", 0.2545, 0.1158, 0.7677], ["O", "2a", 0.3461, 1.0171, 0.1074], ["N", "2a", 0.0135, 0.7971, 0.7132], ["N", "2a", 0.071, 0.8078, 0.3358], ["S", "2a", 0.4856, 0.4434, 0.3834]], "relaxed_in": "r²SCAN+rVV10", "starting_structure": "a measured one from the Crystallography Open Database"}, "values": {"r²SCAN_gap_without_the_coupling_eV": 2.76, "r²SCAN_gap_with_the_coupling_eV": 2.76, "valence_top_at": "Γ", "conduction_bottom_at": "Γ", "valence_spin_splitting_meV": 0, "valence_spin_splitting_coefficient_α_eV_Å": "under 0.05", "conduction_spin_splitting_meV": 0, "conduction_spin_splitting_coefficient_α_eV_Å": "under 0.05"}, "ground_state": {"method": "r²SCAN+rVV10", "program": "dft", "energy_above_hull_meV_per_atom": 215, "magnetic_order": "none"}, "notes_on_the_results": {"notes": ["Without the coupling, neither edge is a threefold level that lies clear of the other bands, so no split-off energy is given.", "Spins at the valence edge: the band's two branches lie within 1 meV of each other. Near Γ they have no splitting that is linear in k, or one with a coefficient under 0.05 eV Å.", "Spins at the conduction edge: the band's two branches lie within 1 meV of each other. Near Γ they have no splitting that is linear in k, or one with a coefficient under 0.05 eV Å.", "The remaining notes are on the crystal's structure and ground state.", "The crystal's relaxation moved far from the starting structure.", "Its volume ends 8% smaller than in the measured structure from which it began. The calculation leaves out thermal and zero-point expansion."]}, "run_times": {"this_property": ["r²SCAN single point, 2 runs (68 atoms): 10 s (18 k-points) and 45 s (60 k-points) on 16 vCPUs.", "r²SCAN single point with band energies, 2 runs (68 atoms, 18 k-points): 28 s (bands at 5 k-points) and 56 s (bands at 68 k-points) on 16 vCPUs (Intel Xeon).", "r²SCAN+SOC single point with band energies (68 atoms, 18 k-points, with a search for the band edges over many further k-points): 5.0 min on 16 vCPUs (Intel Xeon).", "Together these used 1.9 vCPU-hours."]}}